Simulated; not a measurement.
{"formula": "Mg2Pd8Ga", "space_group": "C2/m", "property": "relaxed structure and formation energy", "method": {"name": "r²SCAN", "program": "dft", "known_error": "On alloys and other crystals with few anions or none in our tests, it missed measured formation enthalpies by 0.05 eV per atom and volumes by 1.5% on average. Its competing phases and elements may have used any of our builds. Put on one zero, their energies agreed within 0.13 meV per atom in nine of ten, but about one magnetic run in fifty ended in another state."}, "notes": ["A learned potential took the relaxation's first steps, and DFT finished it. No distortion of lower symmetry was looked for, except any that an order of spins or orbitals brings, so the crystal may be unstable against one.", "The hull is built from a list of measured and predicted phases of these elements, in the same method. Most of those were relaxed by a learned potential and then loosely by DFT, which in a few left the potential's cell as it was.", "In our tests the cohesive energies of 22 transition metals missed by 0.4 eV per atom on average, and a compound carries its elements' errors in proportion.", "The states at the Fermi level are averaged over about 0.1 eV.", "A label such as Pd1 counts that element's sites, in the structure's order.", "The formation energy is relative to hcp Mg, fcc Pd (ferromagnetic in r²SCAN, unlike the real metal; the moments lower that metal by about 10 meV per Pd atom) and α-Ga.", "Our list of phases has no other structure of this formula, so none was compared."], "values": {"formation_energy_eV_per_atom": -0.487, "energy_above_hull_meV_per_atom": 39, "cohesive_energy_eV_per_atom": 4.04, "band_gap_eV": 0.0, "states_at_fermi_level_per_eV_per_atom": 0.3, "unenhanced_sommerfeld_coefficient_mJ_per_K2_per_mol_of_atoms": 0.72, "density_g_per_cm3": 9.7, "volume_Å3_per_atom": 15.09, "magnetic_order": "none", "dimensions_of_bonding": 3, "is_polar": false, "nearest_neighbours_Å": {"Pd–Ga": 2.57, "Mg–Pd": 2.65}, "neighbours": {"Mg": "10 Pd at 2.65 to 2.84 Å and 2 Mg at 3.03 Å [cuboctahedron]", "Pd1": "1 Ga at 2.68 Å, 8 Pd at 2.74 to 2.91 Å and 3 Mg (2 at 2.79 and 1 at 2.84 Å) [cuboctahedron]", "Pd2": "1 Ga at 2.57 Å, 3 Mg (1 at 2.65 and 2 at 2.74 Å) and 8 Pd at 2.72 to 2.99 Å [cuboctahedron]", "Pd3": "3 Mg (1 at 2.67 and 2 at 2.77 Å), 7 Pd at 2.71 to 2.80 Å and 2 Ga at 2.96 Å [cuboctahedron]", "Pd4": "1 Mg at 2.69 Å, 2 Ga at 2.70 Å and 9 Pd at 2.71 to 2.91 Å [cuboctahedron]", "Ga": "12 Pd at 2.57 to 2.96 Å [cuboctahedron]"}, "shortest_distances_of_other_pairs_Å": {"Mg–Ga": 3.98}, "lowest_mixture_of_other_formulas": [{"formula": "Mg2Pd5Ga", "space_group": "Pbam", "share_of_atoms": 0.44, "formation_energy_eV_per_atom": -0.704, "structure_is_from": "Alexandria"}, {"formula": "MgPd5", "space_group": "Cmmm", "share_of_atoms": 0.431, "formation_energy_eV_per_atom": -0.334, "structure_is_from": "Alexandria"}, {"formula": "Pd13Ga5", "space_group": "C2/m", "share_of_atoms": 0.129, "formation_energy_eV_per_atom": -0.558, "structure_is_from": "the Materials Project"}], "energy_above_that_mixture_meV_per_atom": 39}, "structure": {"cell": {"a": 13.971, "b": 4.111, "c": 5.947, "beta": 103.56}, "sites": [["Mg", "4i", 0.2814, 0, 0.3443], ["Pd", "4i", 0.0931, 0, 0.448], ["Pd", "4i", 0.1723, 0, 0.9153], ["Pd", "4i", 0.3513, 0, 0.8026], ["Pd", "4i", 0.4627, 0, 0.2607], ["Ga", "2a", 0, 0, 0]], "relaxed_in": "r²SCAN", "before_relaxation": {"source": "a calculated one from the Alexandria database", "space_group": "C2/m", "cell": {"a": 14.092, "b": 4.139, "c": 6.037, "beta": 104.11}, "sites": [["Mg", "4i", 0.2811, 0, 0.3443], ["Pd", "4i", 0.0935, 0, 0.449], ["Pd", "4i", 0.1728, 0, 0.9146], ["Pd", "4i", 0.3517, 0, 0.8032], ["Pd", "4i", 0.4623, 0, 0.2619], ["Ga", "2a", 0, 0, 0]]}}, "notes_on_the_results": {"notes": ["No lower state came from starting with parallel spins."]}, "run_times": {"relaxation_and_ground_state": ["The learned potential PET-MAD, first guess at the structure, which DFT may not use (11 atoms): 13 s on 4 vCPUs (AMD EPYC).", "r²SCAN single point, 2 runs (11 atoms): 13 s (200 k-points, light settings) and 17 s (72 k-points, spin-polarised) on 4 vCPUs (AMD EPYC).", "r²SCAN single point, 3 runs (11 atoms): from 9 s (200 k-points, spin-polarised, light settings) to 19 s (576 k-points) on 16 vCPUs, summing to 38 s.", "r²SCAN relaxation, 2 runs (11 atoms): 14 s (240 k-points, 6 steps) and 23 s (576 k-points, 4 steps) on 16 vCPUs (AMD EPYC).", "r²SCAN single point with band energies (11 atoms, 280 k-points, bands at 398 k-points): 20 s on 16 vCPUs (AMD EPYC).", "Together these used 28 vCPU-minutes."]}}